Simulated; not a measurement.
{"formula": "Ta2FePdSn2", "space_group": "I-42d", "property": "large polarons", "method": {"name": "r²SCAN, by Fröhlich's model and Feynman's solution of it, from the band masses, the Born charges and the vibrations at Γ", "program": "dft", "known_error": "In our tests on six simple semiconductors and halides, the electrons' coupling lay within 20% of the value that follows from measurements in five (listed by Devreese, arXiv:cond-mat/0004497) and was half of it in CuCl (whose measured phonon we took from memory), and holes, edges of d or f bands and compounds of Pb, Bi or Po weren't tested."}, "notes": ["Spin–orbit coupling is left out. Where an edge is made of the levels of Ta or Sn, other than s levels, it can change that carrier's mass severalfold, and the other values change with the mass.", "Masses are in electron masses, at the polar phonons' energy from each band edge, and α is the Fröhlich coupling. The model leaves out short-range forces, which can trap a carrier whatever its α.", "Here k is in the reciprocal vectors of the cell that is given.", "The remaining notes are on the crystal's structure and ground state.", "r²SCAN puts the magnetic metals Cr, Fe and Co too low in energy beside many of their compounds, so one that has been made can seem unstable, most of all where that element is among its competing phases.", "In an intermetallic compound, boride, carbide or silicide of a transition metal, the gap in r²SCAN can be too wide as well as too narrow."], "caution": "Some of these results are doubtful; see the notes after them.", "values": {"electron_frohlich_coupling": 0.336, "electron_polaron_binding_meV": 11, "electron_polaron_mass_m_e": 0.99, "hole_frohlich_coupling": null, "hole_polaron_binding_meV": null, "hole_polaron_mass_m_e": null, "mean_longitudinal_polar_phonon_meV": 33}, "structure": {"cell": {"a": 6.09, "c": 12.065}, "sites": [["Ta", "8d", 0.2307, 0.25, 0.125], ["Fe", "4a", 0, 0, 0], ["Pd", "4b", 0, 0, 0.5], ["Sn", "8d", 0.7572, 0.25, 0.125]], "relaxed_in": "r²SCAN", "starting_structure": "a calculated one from the Open Quantum Materials Database"}, "ground_state": {"method": "r²SCAN", "program": "dft", "energy_above_hull_meV_per_atom": 71, "magnetic_order": "none"}, "notes_on_the_results": {"notes": ["ε∞ is 21.07 and ε₀ is 32.7, and 1/ε∞ − 1/ε₀, as a mean over directions, is 0.0168. The longitudinal polar modes that screen most lie between 18 and 39 meV.", "Electrons, at a point near k = (0, 0, 0.81): the conductivity mass is 0.93, and α uses ⟨√m⟩² = 0.94. Summed over the polar modes, α is 0.34, and with a mean phonon of 33 meV the length √(ħ/2mω) is 11.1 Å. The polaron is bound by 11.1 meV, and its mass is 0.99.", "Holes, at the zone-boundary point k = (0.5, 0.5, 0): their bands are flat in some direction, so they have no mass, and the model doesn't apply.", "With so narrow a calculated gap, ε∞ and a light band's mass can be far off, and the polarons' values with them."]}, "run_times": {"this_property": ["r²SCAN DFPT Γ-point phonons, permittivity and Born charges with their ground state (12 atoms, 5×5×5 k-mesh, further k-points of its own for the field's response): 2.0 min on 16 vCPUs (Intel Xeon).", "r²SCAN single point with band energies, 5 runs (12 atoms, 5×5×5 k-mesh): from 13 s (bands at 1 k-point) to 66 s (bands at 50 k-points) on 4 vCPUs (Intel Xeon), summing to 3.0 min.", "Together these used 44 vCPU-minutes."]}}